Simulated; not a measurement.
{"formula": "MnCoSi", "space_group": "Pnma", "property": "vacancy", "of": {"defect": "Si vacancy", "charge": 0}, "method": {"name": "r²SCAN supercell, relaxed in a fixed cell", "program": "dft", "known_error": "In 25 pure metals the vacancy's energy was 0.3 eV from the measured one on average and up to 1.1 eV off; no alloy or metallic compound was checked, and of magnetic compounds only two oxides, whose O vacancies were 0.3 and 0.9 eV too high."}, "notes": ["It is in a ferromagnetic supercell of 72 atoms that repeats every 9.6 Å.", "In the compound the chemical potential of Si is at most its element's, and wherever it is lower, the vacancy costs less by as much.", "The remaining notes are on the crystal's structure and ground state.", "r²SCAN can give a metal moments that are too large, or that the real one lacks, and can choose the wrong order.", "r²SCAN's large moments on Mn made several metals' volumes over 5% too large in our tests."], "values": {"formation_energy_with_its_atom_put_in_its_element_eV": 3.07, "the_same_with_no_atom_moved_eV": 3.41, "element_as": "Si (space group Fd-3m)", "change_of_net_moment_muB": 1.5}, "structure": {"cell": {"a": 5.764, "b": 3.705, "c": 6.743}, "sites": [["Mn", "4c", 0.0165, 0.25, 0.1872], ["Co", "4c", 0.1615, 0.25, 0.5581], ["Si", "4c", 0.2757, 0.25, 0.8784]], "relaxed_in": "r²SCAN", "starting_structure": "a measured one from the Crystallography Open Database"}, "ground_state": {"method": "r²SCAN", "program": "dft", "energy_above_hull_meV_per_atom": 0, "magnetic_order": "ferromagnetic"}, "notes_on_the_results": {"notes": ["Relaxing moves the nearest atoms: 4 Co by 0.13 to 0.27 Å inwards; 5 Mn by between 0.09 Å inwards and 0.01 Å outwards. The only distance that shortens by 0.4 Å or more, to under 3.6 Å, is Co–Co, from 3.87 to 3.43 Å.", "A learned potential (PET-OMat) gave DFT its first guess, and found no other low minimum by pushing the atoms around this vacancy."]}, "run_times": {"this_property": ["The learned potential PET-OMat, relaxations of a supercell with a vacancy (71 atoms, 1 defect position): 29 s on 16 vCPUs (AMD EPYC).", "r²SCAN relaxation in a fixed cell, 2 runs (18 k-points, spin-polarised): 2.8 min (72 atoms, 5 steps) and 4.9 min (71 atoms, 9 steps) on 16 vCPUs (AMD EPYC).", "r²SCAN single point, 2 runs (spin-polarised): 2.1 min (12 atoms, 1,080 k-points) and 2.2 min (71 atoms, 18 k-points) on 16 vCPUs (AMD EPYC).", "r²SCAN single point (12 atoms, 108 k-points, spin-polarised): 33 s on 4 vCPUs (AMD EPYC 9R45).", "r²SCAN single point (71 atoms, 180 k-points, spin-polarised): 9.5 min on 32 vCPUs (AMD EPYC).", "Together these used 8.4 vCPU-hours.", "Its runs, timed or not, include those on the perfect crystal, but not any shared ones behind its element's energy."]}}